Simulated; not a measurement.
{"formula": "ZnGeF6", "space_group": "Fm-3m", "property": "electric field gradients and quadrupole couplings", "method": {"name": "r²SCAN", "program": "dft", "known_error": "In our tests on 74 crystals, 83 quadrupole couplings of various elements lay typically 10% from the measured ones, and within 25% four times in five, though small ones can be far off."}, "notes": ["The gradients are for atoms at rest. Vzz is the tensor's principal value of largest size.", "The remaining notes are on the crystal's structure and ground state.", "The gap of a halide in r²SCAN is typically 25 to 35% too narrow, by our tests."], "caution": "The crystal's structure or ground state is in some doubt; see the notes after the results.", "values": {"sites": {"Zn": {"Vzz_1e21_V_per_m2": 0.0}, "Ge": {"Vzz_1e21_V_per_m2": 0.0}, "F": {"Vzz_1e21_V_per_m2": 18.1, "asymmetry": 0.0, "Vzz_axis": "along ⟨100⟩ (along its bonds to Ge and Zn)"}}}, "structure": {"cell": {"a": 7.608}, "sites": [["Zn", "4a", 0, 0, 0], ["Ge", "4b", 0.5, 0.5, 0.5], ["F", "24e", 0.2639, 0, 0]], "relaxed_in": "r²SCAN", "starting_structure": "a calculated one from the Open Quantum Materials Database"}, "ground_state": {"method": "r²SCAN", "program": "dft", "energy_above_hull_meV_per_atom": 28, "magnetic_order": "none"}, "notes_on_the_results": {"notes": ["Among the atoms of F, Vzz lies along 3 different directions.", "By Löwdin's projections, F's p orbital along the axis of Vzz holds 1.75 electrons, and the two across it 1.96 each on average. These counts move charge from anions to cations, so they compare only between sites with like neighbours, and to about 0.03 electron. In our tests such counts followed large changes of a gradient, but not always those of about 10%.", "The remaining notes are on the crystal's structure and ground state.", "The crystal lies 28 meV per atom above another structure of this formula, one built by analogy with a form of ZnSnF₆, in space group R-3."]}, "run_times": {"this_property": ["r²SCAN single point with electric field gradients (8 atoms, 7×7×7 k-mesh): 5 s on 4 vCPUs (AMD EPYC).", "r²SCAN single point (8 atoms, 7×7×7 k-mesh): 6 s on 4 vCPUs (AMD EPYC).", "Together these used 44 vCPU-seconds."]}}